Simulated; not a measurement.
{"formula": "Ti5WPd4", "space_group": "P4/mmm", "property": "magnetocrystalline anisotropy and orbital moments", "method": {"name": "r²SCAN with spin–orbit coupling, in the projected form, by second variation, summed by tetrahedra", "program": "dft", "known_error": "On 20 ferromagnetic metals in our tests, given their measured structures and orders, it had the measured easy direction for 16 and the anisotropy constant within a factor of two for 10, but another order can reverse its sign. r²SCAN has no unique form for spins that can tilt. On 60 random magnets with small cells, in the DFT code but with smearing, older PAW data and coarser k-meshes, the spin–orbit part in its multicollinear form, which we trust less, differed from the projected form's by a median of 21%, and had the other sign for 6. In the projected form, second variation came within 10% of self-consistent runs for 56 of the 58 of those that had both."}, "notes": ["With so heavy an element, second variation can be a third off a self-consistent result.", "The anisotropy is for 0 K, and includes the dipolar energy. We haven't tested the orbital moments against measurements.", "The remaining notes are on the crystal's structure and ground state.", "r²SCAN can give a metal moments that are too large, or that the real one lacks, and can choose the wrong order."], "caution": "The crystal's structure or ground state is in some doubt; see the notes after the results.", "values": {"anisotropy_constant_MJ_per_m3": -0.32, "anisotropy_energy_meV_per_magnetic_atom": -0.11, "easy_plane_at_right_angles_to": "c", "direction_is_clear_of_the_k_point_error": true, "spin_magnetisation_T": 0.11, "orbital_moments_μB": {"spins along c": {"Ti1": 0.002, "Ti2": -0.008, "Ti3": -0.002}, "spins along a": {"Ti1": 0.011, "Ti2": 0.004, "Ti3": -0.004}}}, "structure": {"cell": {"a": 3.046, "c": 17.045}, "sites": [["Ti", "1a", 0, 0, 0], ["Ti", "2g", 0, 0, 0.2031], ["Ti", "2g", 0, 0, 0.4064], ["W", "1d", 0.5, 0.5, 0.5], ["Pd", "2h", 0.5, 0.5, 0.0978], ["Pd", "2h", 0.5, 0.5, 0.3083]], "relaxed_in": "r²SCAN", "starting_structure": "a calculated one from the Alexandria database"}, "ground_state": {"method": "r²SCAN", "program": "dft", "energy_above_hull_meV_per_atom": 57, "magnetic_order": "ferrimagnetic", "kind_of_order_is_decided_in_this_method": false}, "notes_on_the_results": {"notes": ["In the calculated order, spins are parallel out to 3.05 Å, and opposed in all of the Ti1–Ti2 pairs at 3.46 Å and in none of the Ti1–Ti1 pairs at 4.31 Å. An element's sites are numbered as they come in the structure. The real crystal's pattern can be another.", "Spin–orbit coupling is added to the collinear state by second variation. In r²SCAN the spin moments within atomic spheres are Ti1 −0.53, Ti2 0.78, Pd2 0.03 μB.", "The spins lie in the plane at right angles to c. Along c they cost 0.106 meV per magnetic atom more, so K = −0.321 MJ/m³, to within about 0.118 from the k-points and how they are summed.", "In meV per magnetic atom, the energy along a less that along c is made of −0.095 from spin–orbit coupling in second variation with smearing, −0.002 from removing the smearing and −0.009 from the dipolar fields between the atoms (without a sample's shape). Half the change in each element's spin–orbit energy is Ti +0.007, W −0.057, Pd −0.033. That splits what two elements cause together equally between them, and would add up to the first part if second order were exact.", "Orbital moments are means over a site's atoms, projected on orthogonalised (Löwdin) atomic orbitals, in second variation, and positive where parallel to the atom's spin.", "The anisotropy field 2|K|/M would be 7.6 T, but no field, magnetic hardness or energy product is given as a value where μ₀M is under 0.2 T.", "The dipolar part is summed over the spin density of the run without spin–orbit coupling. It leaves out each atom's field on itself, taking an atom to be all the points that lie nearest to it. With touching spheres as the atoms, it would be −0.010 meV per magnetic atom, in place of −0.009.", "In its projected form, r²SCAN sees the spin density only along the direction that is being tested, so a tilt of the spins away from that direction has no exchange field.", "The finest k-mesh has 2,304 points. The directions' energies are summed on it by tetrahedra, which have no smearing but converge more slowly with the k-mesh. The density, the spin and orbital moments and the elements' shares have a Gaussian smearing of 0.1 eV. The PAW data and the cutoff, of 429 eV, are the defaults of the DFT code.", "The remaining notes are on the crystal's structure and ground state.", "The magnetic order is undecided, since the lowest states are too close to rank with confidence."]}, "run_times": {"this_property": ["r²SCAN single point (10 atoms, 288 k-points, spin-polarised): 25 s on 4 vCPUs (Intel Xeon).", "NumPy and SciPy, dipolar sum over the spin density: 6 s on 4 vCPUs (Intel Xeon).", "r²SCAN single point with force-theorem magnetic anisotropy, continued from the converged state (10 atoms, 288 k-points, 2,304-point k-mesh for the non-self-consistent bands, spin-polarised): 3.4 min on 4 vCPUs (Intel Xeon).", "Together these used 16 vCPU-minutes."]}}